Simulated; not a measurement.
{"formula": "Bi2CrSe4", "space_group": "C2/m", "property": "magnetic moments under pressure", "method": {"name": "r²SCAN+rVV10, from cells of slightly less and more volume with the shape and atoms relaxed, at 0 K", "program": "dft", "known_error": "In our tests of r²SCAN on three strongly magnetic metals, the net moment's fall with pressure was within 12% of the measured one in two of them, but three times too small in YFe₂, and in 29 crystals whose d ln m/d ln V was 1 or more, another meta-GGA found no magnetic order in half, and typically differed by a factor of two in the rest."}, "notes": ["The values leave out spin–orbit coupling.", "The remaining notes are on the crystal's structure and ground state.", "Without a U, r²SCAN+rVV10 can turn an insulating sulfide or selenide with moments into a metal, as r²SCAN did GaV₄S₈ in our tests, though most such metals had no gap in HSE06 either.", "r²SCAN+rVV10 can give a metal moments that are too large, or that the real one lacks, and can choose the wrong order."], "caution": "Some of these results are doubtful; see the notes after them.", "structure": {"cell": {"a": 13.061, "b": 4.071, "c": 15.099, "beta": 115.62}, "sites": [["Bi", "4i", 0.2178, 0, 0.3714], ["Bi", "4i", 0.3488, 0, 0.141], ["Cr", "2a", 0, 0, 0], ["Cr", "2c", 0, 0, 0.5], ["Se", "4i", 0.0137, 0, 0.1723], ["Se", "4i", 0.1617, 0, 0.6755], ["Se", "4i", 0.346, 0, 0.9568], ["Se", "4i", 0.4049, 0, 0.5576]], "relaxed_in": "r²SCAN+rVV10", "starting_structure": "a guess, made by putting other elements into another crystal's structure, and relaxing or resizing it with learned potentials"}, "values": {"log_moment_slope_with_log_volume": 0.07, "hydrostatic_bulk_modulus_GPa": 38.7}, "ground_state": {"method": "r²SCAN+rVV10", "program": "dft", "energy_above_hull_meV_per_atom": 59, "magnetic_order": "ferromagnetic"}, "notes_on_the_results": {"notes": ["With 2% less and more volume (steps of 0.02 in ln V), and the shape and atoms relaxed, in the same magnetic order, the pressure changes by +0.84 and −0.71 GPa, which is a bulk modulus of 38.7 GPa. Each 1% of volume changes a by 0.25%, b by 0.23% and c by 0.46%, and the angles too.", "The integral of the spin density's size, which is 0.64 μB per atom, changes by −0.17% when squeezed and by +0.13% when stretched, so d ln m/d ln V is 0.07. The net moment doesn't change.", "Its elastic constants didn't settle whether the structure is mechanically stable, and these results are for it with its symmetry kept.", "The remaining notes are on the crystal's structure and ground state.", "Spin–orbit coupling takes the ground state's density of states at the Fermi level from 0.15 to 0.23 per eV per atom."]}, "run_times": {"this_property": ["r²SCAN+rVV10 relaxation in a fixed cell, 9 runs (14 atoms, 288 k-points, spin-polarised): from 62 s (3 steps) to 3.4 min (6 steps) on 16 vCPUs, summing to 18 min."]}}